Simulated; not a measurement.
{"material": "Rh on InAlP₂(110)", "family": "semiconductors under one contact", "design": {"semiconductor": "InAlP2", "face": "(110)", "contact": "Rh"}, "name": "Rh on InAlP₂(110)", "semiconductor": "InAlP2", "semiconductor_face": "(110)", "contact": "Rh", "contact_structure": "fcc", "contact_space_group": "Fm-3m", "spin": "none, so any magnetic order is left out", "terminating_element": null, "segregated_element": null, "method": "Periodic cells of alternating semiconductor and contact, each with two interfaces and its own orientation of the contact, which takes the strain. The learned potential PET-MAD chose each cell's endings and arrangement. Our DFT code then relaxed all but the semiconductor's middle in r²SCAN (PAW, 480 eV). A barrier joins r²SCAN's Fermi level to the bulk's HSE06 band edges through the electrostatic potential in that middle, with spin–orbit coupling in the valence edge. It and the interface energy are means of the cell's two interfaces. The interface energy is against the bulk semiconductor and the strained contact, whose strain energy is the learned potential's, at the chemical potentials given, which are in the middle of any range that is left free, and against the pure element for any added atoms. That with no reservoir has each cell at the potentials that favour it least, of those that the two crystals allow with the difference between the two mixed elements held as given. A relaxation has settled once its forces are under 0.12 eV/Å and the next step promises under 0.03 eV, or once they are under 0.35 eV/Å and two steps have gained under 0.03 eV.", "check_against_measurements": {"summary": "The calculated electron barriers were compared with 84 published values, for cleanly laid metals and a few silicides on 16 semiconductors, and their difference between two semiconductors under one contact was 0.42 eV off (root mean square), or 0.38 eV without two partly finished cases. Diamond, SiC, GaN and ZnO were then set aside, as their barriers had been 0.6 to 1.2 eV off in separate checks of changing the contact, and on the other eleven it was 0.30 eV off, against 0.58 eV for predicting none, with barriers that were 0.16 eV too low on average, and nearly 0.4 eV on ZnS, ZnTe and CdTe. The difference between two contacts on one III–V crystal was worse than predicting none, and so was that between two nitrides or other such compounds on Si or Ge. On Ge, counting a later comparison, six of the seven contacts that were calculated under 0.35 eV measure 0.49 to 0.60. The ordered alloys, InAs, GaSb, AlSb, AlP, BP, BAs, BeTe, CdSe, the polar faces of CdS, compound contacts on any of these but Si and Ge, hole barriers, interface energies and the effect of changing the face are unchecked.", "properties": {"electron barrier": {"bar": "missed, with an error in a change of 0.42 eV, against a bar of 0.40 and 1.50 for predicting no change, once two partly finished cases are counted", "least_change_taken_as_resolved": "0.45 eV"}}, "failed": {"a barrier's change between two contacts on one III–V crystal": "an error in a change of 0.22 eV, against a bar of 0.40 and 0.17 for predicting no change", "a barrier's change between two nitrides or other such compounds on Si or Ge": "an error in a change of 0.36 eV, against a bar of 0.40 and 0.26 for predicting no change"}}, "notes": ["every interface is clean and at 0 K; the search lets the outer 3 to 4 Å of each crystal mix, which for a reactive metal can take up most or all of the contact, as that may be only 11 Å thick", "the search is short and can miss the lowest arrangement, and the barriers have no image lowering or band bending", "the k-mesh is shifted to leave out the zone's centre, so states at a band's very edge aren't sampled; a negative barrier means that the Fermi level lies in the band, and its size is rough", "VASP supplied the band edges' small steps from the k-mesh to the true extrema, and the spin–orbit shift", "the two mixed elements' chemical potentials differ as the energies of formation of InP and AlP do, or as nearly as the contact allows", "InAlP₂ is an ordered crystal, which stands for the alloy with equal parts"], "caution": "Some of these results are doubtful; see the notes after them.", "electron_barrier_eV": 1.19, "hole_barrier_eV": 1.04, "hse06_band_gap_eV": 2.23, "interface_energy_J_per_m2": null, "interface_energy_with_no_reservoir_J_per_m2": null, "values_are": "means over the cells", "cells_without_a_result": 0, "barrier_standard_error_eV": 0.1, "barrier_standard_error_is": "from the 0.14 eV by which such a contact's cells usually scatter", "chemical_potentials_against_the_elements_eV": {"In": -0.36, "Al": -1.1, "P": -0.36, "Rh": 0.0}, "cells": [{"contact_face": "(100)", "contact_strains_percent": [5.9, -0.5], "area_angstrom2": 45.7, "formula": "Al15In15P30Rh42", "electron_barrier_eV": 1.19, "hole_barrier_eV": 1.05, "interface_energy_J_per_m2": null, "rough_electron_barriers_at_the_semiconductors_upper_and_lower_faces_from_the_field_in_its_middle_eV": [1.35, 1.02], "depth_of_the_deepest_atom_whose_bonding_differs_from_the_bulks_angstrom": 3.8, "k_mesh": [6, 4, 1], "largest_force_eV_per_angstrom": 0.1, "relaxation_settled": true, "thickest_mixed_layer_angstrom": 3.6, "contact_atoms": 42, "contact_atoms_over_3.6_angstrom_from_the_semiconductors": 14, "structure_from_the_learned_potential": {"lattice_angstrom": [[0.0, 5.692, 0.0], [-8.024, 0.0, 0.0], [3.75, -0.018, 41.095]], "species": ["Rh", "Rh", "Rh", "Rh", "Rh", "Rh", "P", "P", "Rh", "Al", "Al", "Rh", "Rh", "Rh", "Rh", "In", "In", "P", "P", "P", "P", "Al", "Al", "In", "In", "P", "P", "Al", "P", "Al", "P", "In", "In", "P", "P", "Al", "P", "Al", "P", "In", "In", "P", "P", "Al", "P", "Al", "P", "In", "In", "P", "P", "Al", "P", "Al", "P", "P", "P", "In", "In", "In", "Al", "P", "In", "P", "P", "Rh", "Rh", "In", "Al", "Rh", "Rh", "Rh", "Rh", "P", "Al", "Rh", "P", "P", "Rh", "Rh", "Rh", "Rh", "Rh", "Rh", "Rh", "Rh", "Rh", "Rh", "Rh", "Rh", "Rh", "Rh", "Rh", "Rh", "Rh", "Rh", "Rh", "Rh", "Rh", "Rh", "Rh", "Rh"], "cartesian_positions_angstrom": [[-0.677, 0.365, -16.739], [-3.32, 0.369, -16.752], [-3.322, 3.46, -16.729], [-0.678, 3.464, -16.714], [-6.011, 0.496, -16.584], [-6.012, 3.337, -16.542], [-4.454, 1.905, -15.529], [-7.569, 1.904, -15.52], [-1.999, 1.896, -15.003], [-2.002, 4.766, -14.79], [-6.018, 4.788, -14.552], [-4.017, 0.432, -13.79], [-8.015, 0.434, -13.779], [-4.008, 3.375, -13.765], [0.002, 3.373, -13.756], [-6.011, 1.927, -12.556], [-2.007, 2.04, -12.417], [-7.189, 4.742, -12.085], [-4.83, 4.744, -12.086], [-1.998, 1.135, -10.08], [-6.01, 1.445, -10.003], [-7.891, 5.692, -9.974], [-4.131, 5.69, -9.973], [-2.002, 2.786, -8.098], [-6.015, 2.909, -7.972], [-3.984, 4.384, -8.006], [-0.02, 4.386, -8.007], [-4.012, 0.0, -6.018], [-6.018, 1.294, -6.018], [-8.024, 0.0, -6.018], [-2.006, 1.294, -6.018], [-6.018, 2.846, -4.012], [-2.006, 2.846, -4.012], [-4.012, 4.398, -4.012], [-8.024, 4.398, -4.012], [-4.012, 0.0, -2.006], [-6.018, 1.294, -2.006], [-8.024, 0.0, -2.006], [-2.006, 1.294, -2.006], [-6.018, 2.846, 0.0], [-2.006, 2.846, 0.0], [-4.012, 4.398, 0.0], [-8.024, 4.398, 0.0], [-4.012, 0.0, 2.006], [-6.018, 1.294, 2.006], [-8.024, 0.0, 2.006], [-2.006, 1.294, 2.006], [-6.018, 2.846, 4.012], [-2.006, 2.846, 4.012], [-4.012, 4.398, 4.012], [-8.024, 4.398, 4.012], [-4.012, 0.0, 6.018], [-6.018, 1.294, 6.018], [-8.024, 0.0, 6.018], [-2.006, 1.294, 6.018], [-4.052, 4.419, 7.984], [-7.894, 4.373, 8.052], [-1.965, 2.956, 7.927], [-5.893, 2.652, 8.249], [-4.648, 0.542, 9.826], [-0.634, 5.4, 10.052], [-2.195, 1.513, 10.008], [-2.919, 3.954, 11.25], [-7.021, 0.359, 11.715], [-6.749, 3.332, 11.76], [-5.092, 4.975, 12.263], [-0.618, 4.461, 12.466], [-1.304, 1.69, 12.522], [-4.895, 1.722, 13.039], [-3.219, 3.302, 13.96], [-6.884, 0.416, 14.075], [-6.573, 3.338, 14.084], [-3.027, 0.346, 14.092], [-4.908, 4.84, 14.694], [-0.934, 4.664, 15.048], [-0.914, 1.977, 15.104], [-3.297, 1.885, 15.76], [-6.529, 1.873, 15.843], [-4.913, 3.372, 16.53], [-4.918, 0.429, 16.644], [-7.654, 0.325, 16.937], [-2.212, 0.335, 16.947], [-7.632, 3.428, 16.987], [-2.222, 3.414, 16.997], [-6.252, 4.742, 18.811], [-3.611, 4.742, 18.786], [-0.918, 4.754, 18.957], [-6.246, 1.883, 18.789], [-3.621, 1.884, 18.772], [-0.92, 1.878, 18.796], [-4.919, 3.271, 20.624], [-2.281, 3.265, 20.644], [-7.596, 3.254, 20.641], [-4.92, 0.52, 20.648], [-2.286, 0.52, 20.657], [-7.59, 0.533, 20.655], [-3.594, 1.903, 22.505], [-0.927, 1.902, 22.478], [-6.266, 1.902, 22.538], [-3.591, 4.729, 22.491], [-0.926, 4.737, 22.461], [-6.263, 4.724, 22.381]]}, "structure_relaxed_in_r2scan": {"lattice_angstrom": [[0.0, 5.692, 0.0], [-8.024, 0.0, 0.0], [3.749, -0.009, 41.055]], "species": ["Rh", "Rh", "Rh", "Rh", "Rh", "Rh", "P", "P", "Rh", "Al", "Al", "Rh", "Rh", "Rh", "Rh", "In", "In", "P", "P", "P", "P", "Al", "Al", "In", "In", "P", "P", "Al", "P", "Al", "P", "In", "In", "P", "P", "Al", "P", "Al", "P", "In", "In", "P", "P", "Al", "P", "Al", "P", "In", "In", "P", "P", "Al", "P", "Al", "P", "P", "P", "In", "In", "In", "Al", "P", "In", "P", "P", "Rh", "Rh", "In", "Al", "Rh", "Rh", "Rh", "Rh", "P", "Al", "Rh", "P", "P", "Rh", "Rh", "Rh", "Rh", "Rh", "Rh", "Rh", "Rh", "Rh", "Rh", "Rh", "Rh", "Rh", "Rh", "Rh", "Rh", "Rh", "Rh", "Rh", "Rh", "Rh", "Rh", "Rh", "Rh"], "cartesian_positions_angstrom": [[-0.674, 0.351, -16.738], [-3.303, 0.343, -16.753], [-3.301, 3.492, -16.707], [-0.68, 3.494, -16.688], [-6.0, 0.489, -16.592], [-6.002, 3.335, -16.531], [-4.431, 1.901, -15.571], [-7.568, 1.904, -15.556], [-2.006, 1.886, -15.02], [-2.003, 4.775, -14.774], [-6.026, 4.791, -14.568], [-4.032, 0.439, -13.801], [-8.009, 0.441, -13.794], [-4.014, 3.38, -13.779], [-0.004, 3.378, -13.769], [-6.016, 1.944, -12.554], [-2.013, 2.049, -12.42], [-7.21, 4.749, -12.102], [-4.822, 4.75, -12.104], [-2.006, 1.141, -10.076], [-6.016, 1.431, -10.011], [-7.905, 5.689, -9.969], [-4.129, 5.687, -9.969], [-2.006, 2.784, -8.088], [-6.017, 2.898, -7.978], [-3.987, 4.375, -8.004], [-0.024, 4.375, -8.004], [-4.012, 0.0, -6.018], [-6.018, 1.294, -6.018], [-8.024, 0.0, -6.018], [-2.006, 1.294, -6.018], [-6.018, 2.846, -4.012], [-2.006, 2.846, -4.012], [-4.012, 4.398, -4.012], [-8.024, 4.398, -4.012], [-4.012, 0.0, -2.006], [-6.018, 1.294, -2.006], [-8.024, 0.0, -2.006], [-2.006, 1.294, -2.006], [-6.018, 2.846, 0.0], [-2.006, 2.846, 0.0], [-4.012, 4.398, 0.0], [-8.024, 4.398, 0.0], [-4.012, 0.0, 2.006], [-6.018, 1.294, 2.006], [-8.024, 0.0, 2.006], [-2.006, 1.294, 2.006], [-6.018, 2.846, 4.012], [-2.006, 2.846, 4.012], [-4.012, 4.398, 4.012], [-8.024, 4.398, 4.012], [-4.012, 0.0, 6.018], [-6.018, 1.294, 6.018], [-8.024, 0.0, 6.018], [-2.006, 1.294, 6.018], [-4.062, 4.396, 7.965], [-7.894, 4.387, 8.072], [-1.962, 2.966, 7.934], [-5.906, 2.627, 8.241], [-4.628, 0.512, 9.8], [-0.605, 5.446, 10.067], [-2.179, 1.514, 10.012], [-2.908, 4.026, 11.297], [-7.013, 0.432, 11.748], [-6.798, 3.254, 11.753], [-5.128, 4.948, 12.266], [-0.607, 4.494, 12.47], [-1.397, 1.71, 12.528], [-4.853, 1.69, 13.017], [-3.249, 3.276, 13.992], [-6.848, 0.386, 14.102], [-6.548, 3.283, 14.056], [-3.033, 0.32, 14.136], [-4.919, 4.822, 14.683], [-0.93, 4.649, 15.072], [-0.887, 1.972, 15.101], [-3.272, 1.883, 15.798], [-6.566, 1.883, 15.88], [-4.914, 3.356, 16.497], [-4.934, 0.414, 16.584], [-7.672, 0.313, 16.951], [-2.217, 0.322, 16.966], [-7.64, 3.448, 17.022], [-2.221, 3.429, 17.013], [-6.246, 4.756, 18.812], [-3.602, 4.749, 18.815], [-0.916, 4.762, 18.977], [-6.227, 1.875, 18.777], [-3.62, 1.878, 18.745], [-0.917, 1.865, 18.781], [-4.917, 3.25, 20.621], [-2.272, 3.218, 20.604], [-7.584, 3.23, 20.617], [-4.923, 0.541, 20.662], [-2.274, 0.565, 20.652], [-7.584, 0.554, 20.659], [-3.599, 1.921, 22.51], [-0.922, 1.919, 22.478], [-6.263, 1.918, 22.52], [-3.569, 4.726, 22.442], [-0.933, 4.728, 22.422], [-6.261, 4.715, 22.362]]}}, {"contact_face": "(110)", "contact_strains_percent": [-0.1, -0.5], "area_angstrom2": 91.3, "formula": "Al29In25P57Rh89", "electron_barrier_eV": 1.19, "hole_barrier_eV": 1.04, "interface_energy_J_per_m2": null, "depth_of_the_deepest_atom_whose_bonding_differs_from_the_bulks_angstrom": 6.0, "k_mesh": [4, 2, 1], "largest_force_eV_per_angstrom": 0.04, "relaxation_settled": true, "thickest_mixed_layer_angstrom": 4.4, "contact_atoms": 89, "contact_atoms_over_3.6_angstrom_from_the_semiconductors": 33, "structure_from_the_learned_potential": {"lattice_angstrom": [[8.024, 0.0, 0.0], [0.0, 11.384, 0.0], [-0.388, -3.851, 39.46]], "species": ["Rh", "Rh", "Rh", "Rh", "Rh", "Rh", "Rh", "Rh", "Rh", "Rh", "Rh", "Rh", "Rh", "Rh", "Rh", "Rh", "Rh", "In", "P", "P", "P", "P", "Rh", "Rh", "P", "Al", "P", "Rh", "Rh", "Rh", "Rh", "Rh", "Rh", "Rh", "Rh", "P", "Al", "Al", "Al", "P", "In", "In", "In", "Rh", "In", "P", "P", "P", "P", "Al", "P", "Al", "P", "Al", "P", "Al", "P", "In", "In", "In", "In", "P", "P", "P", "P", "Al", "P", "Al", "P", "Al", "P", "Al", "P", "In", "In", "In", "In", "P", "P", "P", "P", "Al", "P", "Al", "P", "Al", "P", "Al", "P", "In", "In", "In", "In", "P", "P", "P", "P", "Al", "P", "Al", "P", "Al", "P", "Al", "P", "P", "P", "P", "P", "In", "In", "In", "In", "P", "Al", "Al", "P", "Al", "Al", "P", "P", "P", "P", "P", "P", "In", "In", "In", "In", "Rh", "Rh", "Rh", "Al", "Al", "Rh", "Rh", "Al", "Rh", "Rh", "Al", "Rh", "Rh", "P", "Rh", "Al", "Rh", "P", "P", "Rh", "Rh", "Rh", "Rh", "Rh", "P", "P", "Rh", "Rh", "Rh", "Rh", "Rh", "Rh", "Rh", "Rh", "Rh", "Rh", "Rh", "Rh", "Rh", "Rh", "Rh", "Rh", "Rh", "Rh", "Rh", "Rh", "Rh", "Rh", "Rh", "Rh", "Rh", "Rh", "Rh", "Rh", "Rh", "Rh", "Rh", "Rh", "Rh", "Rh", "Rh", "Rh", "Rh", "Rh", "Rh", "Rh", "Rh", "Rh", "Rh", "Rh", "Rh"], "cartesian_positions_angstrom": [[5.033, 4.056, -15.023], [2.356, 4.045, -14.959], [5.094, 7.825, -14.969], [2.427, 7.852, -14.996], [7.759, 7.83, -14.968], [5.099, 11.642, -14.905], [7.682, 4.031, -15.0], [7.737, 11.655, -14.89], [2.449, 11.577, -14.869], [6.507, 9.721, -13.626], [6.181, 2.268, -13.49], [3.714, 5.918, -13.572], [1.086, 6.008, -13.406], [3.837, 9.57, -13.432], [1.062, 2.106, -13.441], [6.408, 5.995, -13.393], [1.156, 9.545, -13.151], [3.627, 3.048, -12.767], [8.021, 4.128, -12.801], [2.727, 7.78, -12.606], [7.582, 7.869, -12.612], [2.079, 11.545, -12.61], [4.487, 11.741, -12.055], [7.469, 11.638, -11.928], [4.855, 5.949, -11.623], [5.706, 9.589, -11.384], [6.105, 2.011, -11.286], [1.526, 3.891, -11.217], [6.39, 4.264, -11.284], [1.202, 7.367, -10.935], [6.469, 7.225, -10.764], [2.249, 1.278, -10.636], [3.842, 8.012, -10.632], [1.086, 9.915, -10.185], [7.789, 2.349, -9.714], [4.42, 1.41, -9.919], [2.975, 5.573, -10.114], [3.417, 10.476, -9.986], [0.057, 5.47, -9.881], [7.703, 11.519, -9.7], [2.084, 8.083, -8.404], [6.073, 8.134, -8.32], [2.089, 2.635, -8.196], [5.839, 0.255, -8.455], [5.841, 3.042, -7.933], [7.959, 9.982, -7.987], [3.828, 4.515, -8.036], [4.185, 9.886, -7.83], [0.052, 4.259, -7.89], [0.0, 0.0, -6.018], [6.018, 6.986, -6.018], [0.0, 5.692, -6.018], [6.018, 1.294, -6.018], [4.012, 0.0, -6.018], [2.006, 6.986, -6.018], [4.012, 5.692, -6.018], [2.006, 1.294, -6.018], [6.018, 8.538, -4.012], [6.018, 2.846, -4.012], [2.006, 8.538, -4.012], [2.006, 2.846, -4.012], [0.0, 10.09, -4.012], [0.0, 4.398, -4.012], [4.012, 10.09, -4.012], [4.012, 4.398, -4.012], [0.0, 0.0, -2.006], [6.018, 6.986, -2.006], [0.0, 5.692, -2.006], [6.018, 1.294, -2.006], [4.012, 0.0, -2.006], [2.006, 6.986, -2.006], [4.012, 5.692, -2.006], [2.006, 1.294, -2.006], [6.018, 8.538, 0.0], [6.018, 2.846, 0.0], [2.006, 8.538, 0.0], [2.006, 2.846, 0.0], [0.0, 10.09, 0.0], [0.0, 4.398, 0.0], [4.012, 10.09, 0.0], [4.012, 4.398, 0.0], [0.0, 0.0, 2.006], [6.018, 6.986, 2.006], [0.0, 5.692, 2.006], [6.018, 1.294, 2.006], [4.012, 0.0, 2.006], [2.006, 6.986, 2.006], [4.012, 5.692, 2.006], [2.006, 1.294, 2.006], [6.018, 8.538, 4.012], [6.018, 2.846, 4.012], [2.006, 8.538, 4.012], [2.006, 2.846, 4.012], [0.0, 10.09, 4.012], [0.0, 4.398, 4.012], [4.012, 10.09, 4.012], [4.012, 4.398, 4.012], [0.0, 0.0, 6.018], [6.018, 6.986, 6.018], [0.0, 5.692, 6.018], [6.018, 1.294, 6.018], [4.012, 0.0, 6.018], [2.006, 6.986, 6.018], [4.012, 5.692, 6.018], [2.006, 1.294, 6.018], [0.024, 10.018, 7.946], [3.977, 10.019, 7.947], [7.988, 4.429, 8.062], [4.043, 4.428, 8.062], [2.002, 2.951, 7.957], [6.012, 8.543, 8.041], [6.016, 2.824, 8.069], [1.999, 8.47, 8.068], [2.0, 1.325, 9.851], [0.128, 11.245, 9.945], [3.872, 11.246, 9.944], [6.013, 0.995, 9.904], [4.014, 5.799, 10.029], [8.012, 5.799, 10.029], [6.014, 7.089, 10.107], [2.002, 7.062, 10.159], [3.157, 10.345, 12.095], [0.846, 10.347, 12.097], [4.103, 4.925, 12.237], [7.919, 4.918, 12.233], [2.002, 2.04, 12.256], [6.017, 1.522, 12.287], [6.01, 7.639, 12.667], [2.001, 7.485, 12.788], [2.001, 4.682, 13.158], [3.778, 0.558, 13.666], [0.229, 0.558, 13.669], [4.155, 3.221, 13.783], [7.868, 3.222, 13.785], [3.97, 9.067, 13.826], [0.026, 9.066, 13.824], [6.012, 10.506, 14.053], [4.128, 6.214, 14.208], [7.891, 6.212, 14.201], [1.996, 10.115, 14.839], [6.014, 1.892, 14.868], [1.999, 2.661, 15.179], [6.012, 5.508, 15.322], [6.011, 7.913, 15.583], [2.003, 5.116, 15.663], [2.0, 7.71, 15.765], [0.033, 1.665, 15.896], [3.967, 1.659, 15.89], [4.663, 10.955, 16.097], [7.364, 10.958, 16.096], [7.604, 4.006, 16.128], [4.429, 4.0, 16.124], [2.002, 0.301, 16.596], [7.926, 7.773, 16.75], [4.094, 7.781, 16.749], [6.017, 5.887, 17.584], [0.672, 5.865, 17.726], [3.338, 5.864, 17.716], [6.016, 2.05, 17.702], [3.305, 9.608, 17.804], [0.712, 9.597, 17.779], [6.016, 9.618, 17.86], [3.318, 2.178, 17.942], [0.692, 2.18, 17.947], [7.352, 7.737, 19.163], [7.338, 4.043, 19.101], [7.362, 11.546, 19.066], [4.679, 7.735, 19.16], [4.694, 4.041, 19.118], [4.678, 11.552, 19.103], [2.005, 7.729, 19.177], [2.005, 4.027, 19.215], [2.004, 11.611, 19.242], [6.017, 5.905, 20.511], [6.024, 2.08, 20.4], [6.02, 9.656, 20.467], [3.352, 5.874, 20.51], [3.373, 2.095, 20.541], [3.34, 9.67, 20.491], [0.653, 5.876, 20.509], [0.637, 2.092, 20.556], [0.674, 9.668, 20.497], [4.693, 3.976, 21.818], [4.688, 11.562, 21.82], [4.679, 7.79, 21.883], [1.995, 3.997, 21.829], [2.003, 11.565, 21.85], [2.005, 7.773, 21.833], [7.342, 3.985, 21.818], [7.354, 11.552, 21.78], [7.355, 7.79, 21.878], [3.332, 2.085, 23.176], [3.325, 9.66, 23.219], [3.367, 5.898, 23.201], [0.652, 2.099, 23.202], [0.681, 9.648, 23.231], [0.673, 5.898, 23.22], [6.007, 2.087, 23.164], [6.01, 9.666, 23.188], [6.019, 5.891, 23.182]]}, "structure_relaxed_in_r2scan": {"lattice_angstrom": [[8.024, 0.0, 0.0], [0.0, 11.384, 0.0], [-0.373, -3.858, 39.476]], "species": ["Rh", "Rh", "Rh", "Rh", "Rh", "Rh", "Rh", "Rh", "Rh", "Rh", "Rh", "Rh", "Rh", "Rh", "Rh", "Rh", "Rh", "In", "P", "P", "P", "P", "Rh", "Rh", "P", "Al", "P", "Rh", "Rh", "Rh", "Rh", "Rh", "Rh", "Rh", "Rh", "P", "Al", "Al", "Al", "P", "In", "In", "In", "Rh", "In", "P", "P", "P", "P", "Al", "P", "Al", "P", "Al", "P", "Al", "P", "In", "In", "In", "In", "P", "P", "P", "P", "Al", "P", "Al", "P", "Al", "P", "Al", "P", "In", "In", "In", "In", "P", "P", "P", "P", "Al", "P", "Al", "P", "Al", "P", "Al", "P", "In", "In", "In", "In", "P", "P", "P", "P", "Al", "P", "Al", "P", "Al", "P", "Al", "P", "P", "P", "P", "P", "In", "In", "In", "In", "P", "Al", "Al", "P", "Al", "Al", "P", "P", "P", "P", "P", "P", "In", "In", "In", "In", "Rh", "Rh", "Rh", "Al", "Al", "Rh", "Rh", "Al", "Rh", "Rh", "Al", "Rh", "Rh", "P", "Rh", "Al", "Rh", "P", "P", "Rh", "Rh", "Rh", "Rh", "Rh", "P", "P", "Rh", "Rh", "Rh", "Rh", "Rh", "Rh", "Rh", "Rh", "Rh", "Rh", "Rh", "Rh", "Rh", "Rh", "Rh", "Rh", "Rh", "Rh", "Rh", "Rh", "Rh", "Rh", "Rh", "Rh", "Rh", "Rh", "Rh", "Rh", "Rh", "Rh", "Rh", "Rh", "Rh", "Rh", "Rh", "Rh", "Rh", "Rh", "Rh", "Rh", "Rh", "Rh", "Rh", "Rh", "Rh"], "cartesian_positions_angstrom": [[5.03, 4.069, -15.012], [2.359, 4.037, -14.969], [5.067, 7.821, -14.948], [2.408, 7.87, -14.978], [7.738, 7.856, -14.942], [5.061, 11.646, -14.902], [7.684, 4.02, -14.998], [7.712, 11.65, -14.876], [2.392, 11.579, -14.909], [6.458, 9.731, -13.603], [6.175, 2.225, -13.529], [3.7, 5.92, -13.562], [1.066, 6.046, -13.431], [3.786, 9.642, -13.484], [1.077, 2.112, -13.452], [6.39, 5.97, -13.426], [1.12, 9.548, -13.125], [3.641, 2.996, -12.83], [8.081, 4.136, -12.821], [2.752, 7.806, -12.619], [7.539, 7.861, -12.62], [2.165, 11.515, -12.661], [4.61, 11.658, -11.979], [7.498, 11.631, -11.951], [4.832, 5.887, -11.624], [5.754, 9.534, -11.324], [6.157, 2.005, -11.311], [1.582, 3.917, -11.245], [6.418, 4.248, -11.333], [1.198, 7.378, -10.971], [6.445, 7.174, -10.771], [2.356, 1.286, -10.707], [3.838, 8.037, -10.616], [1.079, 9.901, -10.122], [7.835, 2.41, -9.709], [4.474, 1.4, -9.904], [2.962, 5.617, -10.07], [3.418, 10.471, -9.964], [0.076, 5.458, -9.916], [7.73, 11.57, -9.727], [2.104, 8.089, -8.395], [6.098, 8.157, -8.327], [2.098, 2.609, -8.221], [5.922, 0.316, -8.424], [5.866, 3.063, -7.929], [7.956, 9.998, -7.968], [3.821, 4.504, -8.042], [4.246, 9.943, -7.835], [0.072, 4.284, -7.9], [0.0, 0.0, -6.018], [6.018, 6.986, -6.018], [0.0, 5.692, -6.018], [6.018, 1.294, -6.018], [4.012, 0.0, -6.018], [2.006, 6.986, -6.018], [4.012, 5.692, -6.018], [2.006, 1.294, -6.018], [6.018, 8.538, -4.012], [6.018, 2.846, -4.012], [2.006, 8.538, -4.012], [2.006, 2.846, -4.012], [0.0, 10.09, -4.012], [0.0, 4.398, -4.012], [4.012, 10.09, -4.012], [4.012, 4.398, -4.012], [0.0, 0.0, -2.006], [6.018, 6.986, -2.006], [0.0, 5.692, -2.006], [6.018, 1.294, -2.006], [4.012, 0.0, -2.006], [2.006, 6.986, -2.006], [4.012, 5.692, -2.006], [2.006, 1.294, -2.006], [6.018, 8.538, 0.0], [6.018, 2.846, 0.0], [2.006, 8.538, 0.0], [2.006, 2.846, 0.0], [0.0, 10.09, 0.0], [0.0, 4.398, 0.0], [4.012, 10.09, 0.0], [4.012, 4.398, 0.0], [0.0, 0.0, 2.006], [6.018, 6.986, 2.006], [0.0, 5.692, 2.006], [6.018, 1.294, 2.006], [4.012, 0.0, 2.006], [2.006, 6.986, 2.006], [4.012, 5.692, 2.006], [2.006, 1.294, 2.006], [6.018, 8.538, 4.012], [6.018, 2.846, 4.012], [2.006, 8.538, 4.012], [2.006, 2.846, 4.012], [0.0, 10.09, 4.012], [0.0, 4.398, 4.012], [4.012, 10.09, 4.012], [4.012, 4.398, 4.012], [0.0, 0.0, 6.018], [6.018, 6.986, 6.018], [0.0, 5.692, 6.018], [6.018, 1.294, 6.018], [4.012, 0.0, 6.018], [2.006, 6.986, 6.018], [4.012, 5.692, 6.018], [2.006, 1.294, 6.018], [0.029, 10.022, 7.948], [3.98, 10.022, 7.948], [7.993, 4.416, 8.052], [4.041, 4.415, 8.052], [2.005, 2.932, 7.968], [6.016, 8.55, 8.03], [6.017, 2.82, 8.066], [2.005, 8.474, 8.065], [2.005, 1.337, 9.894], [0.128, 11.262, 9.941], [3.881, 11.263, 9.939], [6.016, 1.008, 9.919], [4.013, 5.814, 9.993], [8.018, 5.814, 9.994], [6.015, 7.1, 10.098], [2.005, 7.07, 10.164], [3.173, 10.372, 12.1], [0.833, 10.369, 12.102], [4.093, 4.898, 12.204], [7.932, 4.902, 12.205], [2.005, 2.022, 12.321], [6.019, 1.522, 12.308], [6.013, 7.688, 12.621], [2.009, 7.461, 12.802], [2.001, 4.71, 13.182], [3.831, 0.521, 13.692], [0.182, 0.522, 13.694], [4.174, 3.234, 13.767], [7.864, 3.232, 13.765], [3.995, 9.062, 13.815], [0.019, 9.051, 13.816], [6.024, 10.503, 14.093], [4.179, 6.202, 14.171], [7.85, 6.214, 14.169], [2.002, 10.083, 14.843], [6.019, 1.923, 14.902], [2.011, 2.652, 15.176], [6.017, 5.48, 15.368], [6.013, 7.862, 15.59], [2.003, 5.117, 15.66], [2.019, 7.705, 15.759], [0.055, 1.683, 15.877], [3.963, 1.672, 15.879], [4.647, 10.968, 16.112], [7.379, 10.986, 16.129], [7.646, 4.022, 16.106], [4.394, 4.014, 16.109], [2.001, 0.28, 16.586], [7.948, 7.781, 16.764], [4.099, 7.784, 16.794], [6.017, 5.852, 17.629], [0.682, 5.867, 17.741], [3.329, 5.864, 17.729], [6.014, 2.081, 17.712], [3.304, 9.613, 17.82], [0.71, 9.604, 17.8], [6.015, 9.581, 17.824], [3.315, 2.154, 17.932], [0.693, 2.167, 17.93], [7.361, 7.735, 19.163], [7.34, 4.029, 19.129], [7.345, 11.562, 19.08], [4.677, 7.734, 19.165], [4.687, 4.028, 19.135], [4.689, 11.561, 19.108], [2.004, 7.73, 19.179], [2.001, 4.021, 19.201], [1.999, 11.589, 19.235], [6.021, 5.886, 20.506], [6.02, 2.084, 20.416], [6.014, 9.659, 20.457], [3.352, 5.87, 20.515], [3.368, 2.095, 20.531], [3.341, 9.673, 20.495], [0.665, 5.872, 20.505], [0.639, 2.085, 20.547], [0.67, 9.671, 20.498], [4.687, 3.972, 21.84], [4.683, 11.562, 21.837], [4.678, 7.791, 21.884], [1.999, 3.986, 21.834], [1.997, 11.555, 21.865], [2.006, 7.777, 21.844], [7.346, 3.983, 21.839], [7.347, 11.559, 21.799], [7.352, 7.782, 21.872], [3.328, 2.076, 23.185], [3.326, 9.654, 23.223], [3.364, 5.891, 23.192], [0.659, 2.105, 23.211], [0.674, 9.644, 23.221], [0.666, 5.879, 23.185], [6.014, 2.088, 23.173], [6.016, 9.667, 23.19], [6.014, 5.881, 23.202]]}}], "notes_on_the_results": {"why_null": "Values of interface_energy_J_per_m2 and interface_energy_with_no_reservoir_J_per_m2 that aren't known to be sound are left out.", "notes": ["in all of its cells the two crystals have mixed, so the interface isn't abrupt: the barrier there is that of the mixed layer found, and not of the contact's own crystal and face, and the interface energy includes the heat of that reaction, as far as this thin cell and short search let it go", "the search could add or remove atoms at the chemical potentials given, as if from a reservoir"]}, "run_times": ["structure search with the learned potential PET-MAD, 8 runs (94 to 203 atoms): 473 to 1,019 s each on 16 vCPUs (AMD EPYC, Intel Xeon).", "r²SCAN relaxation in our DFT code, 2 runs (102 to 200 atoms): 115 to 337 s each on 16 vCPUs (Intel Xeon).", "r²SCAN single point in our DFT code (102 atoms): 319 s on 16 vCPUs (AMD EPYC).", "r²SCAN single point in our DFT code (200 atoms): 262 s on 16 vCPUs (Intel Xeon)."]}